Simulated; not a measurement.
{"formula": "K3(B12H12)Br", "space_group": "R-3m", "property": "infrared spectrum", "method": {"name": "r²SCAN, from the harmonic vibrations at Γ and the Born charges", "program": "dft", "known_error": "In our tests of r²SCAN on 200 measured infrared and Raman lines of 41 crystals, half of the frequencies were within 1.6% and nine in ten within 7%, soft ones worst, but no intensity was compared with a measurement."}, "notes": ["By symmetry, the optical modes are 8A1g + 12Eg, seen in Raman spectra alone; 10A2u + 15Eu, seen in infrared spectra alone; and 5A1u + 4A2g, seen in neither.", "Only a few kinds of bond are examined in naming a mode's motion, so it may also stretch others.", "The lines are at their harmonic, transverse frequencies. Stability away from Γ wasn't calculated. Intensities are areas, averaged over directions and for a mole of the formula as it's written. A relative one has the largest as 100, and is null where symmetry forbids the line. Brackets give the direction of the field that is absorbed. Only the main shares of the kinetic energy are given.", "Harmonic stretches of bonds to H lie several per cent above the real ones.", "The remaining notes are on the crystal's structure and ground state.", "The gap in r²SCAN is typically 20 to 30% too narrow, by our tests."], "caution": "Some of these results are doubtful; see the notes after them.", "values": {"infrared_active_lines": 25, "strongest_line_cm-1": 2553, "its_intensity_km_per_mol": 1939, "total_intensity_km_per_mol": 4291, "highest_polar_longitudinal_frequency_cm-1": 2622, "lines": [{"frequency_cm-1": 33, "symmetry": "A2g", "relative_intensity": null, "raman_active": false, "kinetic_energy": "B 80%, H 20%", "motion": "turns B₁₂H₁₂ groups"}, {"frequency_cm-1": 64, "symmetry": "Eu (⊥ c)", "relative_intensity": 2, "raman_active": false, "kinetic_energy": "K 89%"}, {"frequency_cm-1": 64, "symmetry": "A1u", "relative_intensity": null, "raman_active": false, "kinetic_energy": "K 100%"}, {"frequency_cm-1": 68, "symmetry": "A2u (∥ c)", "relative_intensity": 0, "raman_active": false, "kinetic_energy": "Br 39%, B 34%, K 24%"}, {"frequency_cm-1": 76, "symmetry": "Eu (⊥ c)", "relative_intensity": 2, "raman_active": false, "kinetic_energy": "Br 57%, K 31%"}, {"frequency_cm-1": 83, "symmetry": "A2u (∥ c)", "relative_intensity": 9, "raman_active": false, "kinetic_energy": "K 61%, Br 30%"}, {"frequency_cm-1": 89, "symmetry": "Eu (⊥ c)", "relative_intensity": 11, "raman_active": false, "kinetic_energy": "K 64%, B 32%"}, {"frequency_cm-1": 96, "symmetry": "Eu (⊥ c)", "relative_intensity": 4, "raman_active": false, "kinetic_energy": "K 81%, Br 18%"}, {"frequency_cm-1": 100, "symmetry": "A2u (∥ c)", "relative_intensity": 1, "raman_active": false, "kinetic_energy": "K 81%"}, {"frequency_cm-1": 144, "symmetry": "Eg", "relative_intensity": null, "raman_active": true, "kinetic_energy": "B 81%, H 19%", "motion": "turns B₁₂H₁₂ groups"}, {"frequency_cm-1": 543, "symmetry": "Eu (⊥ c)", "relative_intensity": 0, "raman_active": false, "kinetic_energy": "B 86%", "motion": "stretches B–B antisymmetrically"}, {"frequency_cm-1": 554, "symmetry": "A1u", "relative_intensity": null, "raman_active": false, "kinetic_energy": "B 87%", "motion": "stretches B–B antisymmetrically"}, {"frequency_cm-1": 559, "symmetry": "Eu (⊥ c)", "relative_intensity": 0, "raman_active": false, "kinetic_energy": "B 87%", "motion": "stretches B–B antisymmetrically"}, {"frequency_cm-1": 591, "symmetry": "A1g", "relative_intensity": null, "raman_active": true, "kinetic_energy": "B 90%", "motion": "stretches B–B antisymmetrically"}, {"frequency_cm-1": 596, "symmetry": "Eg", "relative_intensity": null, "raman_active": true, "kinetic_energy": "B 88%", "motion": "stretches B–B antisymmetrically"}, {"frequency_cm-1": 600, "symmetry": "Eg", "relative_intensity": null, "raman_active": true, "kinetic_energy": "B 90%", "motion": "stretches B–B antisymmetrically"}, {"frequency_cm-1": 691, "symmetry": "Eg", "relative_intensity": null, "raman_active": true, "kinetic_energy": "B 73%, H 27%", "motion": "stretches B–B antisymmetrically"}, {"frequency_cm-1": 698, "symmetry": "A1g", "relative_intensity": null, "raman_active": true, "kinetic_energy": "B 71%, H 29%", "motion": "stretches B–B antisymmetrically"}, {"frequency_cm-1": 700, "symmetry": "A2g", "relative_intensity": null, "raman_active": false, "kinetic_energy": "B 74%, H 26%", "motion": "stretches B–B antisymmetrically"}, {"frequency_cm-1": 731, "symmetry": "Eu (⊥ c)", "relative_intensity": 2, "raman_active": false, "kinetic_energy": "B 55%, H 45%", "motion": "stretches B–B"}, {"frequency_cm-1": 735, "symmetry": "A2u (∥ c)", "relative_intensity": 2, "raman_active": false, "kinetic_energy": "H 50%, B 50%"}, {"frequency_cm-1": 764, "symmetry": "A2u (∥ c)", "relative_intensity": 0, "raman_active": false, "kinetic_energy": "H 51%, B 49%"}, {"frequency_cm-1": 769, "symmetry": "A1g", "relative_intensity": null, "raman_active": true, "kinetic_energy": "B 84%, H 16%", "motion": "stretches B–B symmetrically"}, {"frequency_cm-1": 774, "symmetry": "A1u", "relative_intensity": null, "raman_active": false, "kinetic_energy": "B 57%, H 43%", "motion": "stretches B–B antisymmetrically"}, {"frequency_cm-1": 774, "symmetry": "Eu (⊥ c)", "relative_intensity": 0, "raman_active": false, "kinetic_energy": "B 81%, H 19%", "motion": "stretches B–B"}, {"frequency_cm-1": 775, "symmetry": "A2u (∥ c)", "relative_intensity": 0, "raman_active": false, "kinetic_energy": "B 85%, H 15%", "motion": "stretches B–B"}, {"frequency_cm-1": 785, "symmetry": "Eg", "relative_intensity": null, "raman_active": true, "kinetic_energy": "H 58%, B 42%", "motion": "bends B₁₂H₁₂ groups"}, {"frequency_cm-1": 788, "symmetry": "Eu (⊥ c)", "relative_intensity": 0, "raman_active": false, "kinetic_energy": "B 60%, H 40%", "motion": "stretches B–B antisymmetrically"}, {"frequency_cm-1": 801, "symmetry": "A1g", "relative_intensity": null, "raman_active": true, "kinetic_energy": "H 59%, B 41%", "motion": "bends B₁₂H₁₂ groups"}, {"frequency_cm-1": 803, "symmetry": "Eg", "relative_intensity": null, "raman_active": true, "kinetic_energy": "H 58%, B 42%", "motion": "bends B₁₂H₁₂ groups"}, {"frequency_cm-1": 879, "symmetry": "A2u (∥ c)", "relative_intensity": 0, "raman_active": false, "kinetic_energy": "B 61%, H 39%", "motion": "stretches B–B antisymmetrically"}, {"frequency_cm-1": 902, "symmetry": "Eu (⊥ c)", "relative_intensity": 0, "raman_active": false, "kinetic_energy": "B 53%, H 47%"}, {"frequency_cm-1": 902, "symmetry": "A1u", "relative_intensity": null, "raman_active": false, "kinetic_energy": "H 57%, B 43%", "motion": "bends B₁₂H₁₂ groups"}, {"frequency_cm-1": 954, "symmetry": "Eu (⊥ c)", "relative_intensity": 0, "raman_active": false, "kinetic_energy": "H 85%", "motion": "bends B₁₂H₁₂ groups"}, {"frequency_cm-1": 958, "symmetry": "A1g", "relative_intensity": null, "raman_active": true, "kinetic_energy": "H 65%, B 35%", "motion": "bends B₁₂H₁₂ groups"}, {"frequency_cm-1": 959, "symmetry": "Eg", "relative_intensity": null, "raman_active": true, "kinetic_energy": "H 70%, B 30%", "motion": "bends B₁₂H₁₂ groups"}, {"frequency_cm-1": 966, "symmetry": "A1g", "relative_intensity": null, "raman_active": true, "kinetic_energy": "B 61%, H 39%", "motion": "stretches B–B"}, {"frequency_cm-1": 969, "symmetry": "Eg", "relative_intensity": null, "raman_active": true, "kinetic_energy": "H 54%, B 46%", "motion": "bends B₁₂H₁₂ groups"}, {"frequency_cm-1": 976, "symmetry": "Eg", "relative_intensity": null, "raman_active": true, "kinetic_energy": "B 56%, H 44%", "motion": "stretches B–B"}, {"frequency_cm-1": 980, "symmetry": "Eu (⊥ c)", "relative_intensity": 0, "raman_active": false, "kinetic_energy": "H 87%", "motion": "bends B₁₂H₁₂ groups"}, {"frequency_cm-1": 983, "symmetry": "A2g", "relative_intensity": null, "raman_active": false, "kinetic_energy": "H 75%, B 25%", "motion": "bends B₁₂H₁₂ groups"}, {"frequency_cm-1": 998, "symmetry": "Eg", "relative_intensity": null, "raman_active": true, "kinetic_energy": "H 66%, B 34%", "motion": "bends B₁₂H₁₂ groups"}, {"frequency_cm-1": 1003, "symmetry": "A2g", "relative_intensity": null, "raman_active": false, "kinetic_energy": "H 79%, B 21%", "motion": "bends B₁₂H₁₂ groups"}, {"frequency_cm-1": 1003, "symmetry": "A1u", "relative_intensity": null, "raman_active": false, "kinetic_energy": "H 87%", "motion": "bends B₁₂H₁₂ groups"}, {"frequency_cm-1": 1078, "symmetry": "A2u (∥ c)", "relative_intensity": 4, "raman_active": false, "kinetic_energy": "H 54%, B 46%"}, {"frequency_cm-1": 1102, "symmetry": "Eu (⊥ c)", "relative_intensity": 9, "raman_active": false, "kinetic_energy": "H 59%, B 41%", "motion": "bends B₁₂H₁₂ groups"}, {"frequency_cm-1": 2543, "symmetry": "A2u (∥ c)", "relative_intensity": 0, "raman_active": false, "kinetic_energy": "H 91%", "motion": "stretches B–H"}, {"frequency_cm-1": 2547, "symmetry": "Eg", "relative_intensity": null, "raman_active": true, "kinetic_energy": "H 91%", "motion": "stretches B–H"}, {"frequency_cm-1": 2553, "symmetry": "Eu (⊥ c)", "relative_intensity": 100, "raman_active": false, "kinetic_energy": "H 91%", "motion": "stretches B–H"}, {"frequency_cm-1": 2557, "symmetry": "A1g", "relative_intensity": null, "raman_active": true, "kinetic_energy": "H 91%", "motion": "stretches B–H"}, {"frequency_cm-1": 2604, "symmetry": "Eu (⊥ c)", "relative_intensity": 21, "raman_active": false, "kinetic_energy": "H 91%", "motion": "stretches B–H"}, {"frequency_cm-1": 2611, "symmetry": "A2u (∥ c)", "relative_intensity": 53, "raman_active": false, "kinetic_energy": "H 91%", "motion": "stretches B–H"}, {"frequency_cm-1": 2612, "symmetry": "Eg", "relative_intensity": null, "raman_active": true, "kinetic_energy": "H 91%", "motion": "stretches B–H"}, {"frequency_cm-1": 2627, "symmetry": "A1g", "relative_intensity": null, "raman_active": true, "kinetic_energy": "H 91%", "motion": "stretches B–H"}]}, "structure": {"cell": {"a": 9.975, "c": 11.077}, "sites": [["K", "9d", 0.5, 0, 0.5], ["B", "18h", 0.0591, 0.9409, 0.379], ["B", "18h", 0.0959, 0.9041, 0.5289], ["H", "18h", 0.1006, 0.8994, 0.293], ["H", "18h", 0.1638, 0.8362, 0.5513], ["Br", "3a", 0, 0, 0]], "relaxed_in": "r²SCAN", "starting_structure": "a calculated one from the Materials Project"}, "ground_state": {"method": "r²SCAN", "program": "dft", "energy_above_hull_meV_per_atom": 4, "magnetic_order": "none"}, "notes_on_the_results": {"notes": ["The Born charges, as means over directions and each element's atoms, are 1.29 for K, 0.04 for B, −0.26 for H and −1.26 for Br.", "The lowest vibration at Γ, at 33 cm⁻¹, is too near zero to tell whether the crystal would distort."]}, "run_times": {"this_property": ["r²SCAN DFPT Γ-point phonons, permittivity and Born charges with their ground state (28 atoms, 32 k-points, further k-points of its own for the field's response): 56 s on 16 vCPUs (Intel Xeon)."]}}